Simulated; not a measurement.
{"formula": "Pt3Ga", "space_group": "I4/mcm", "property": "shifts of the vibrations at Γ with pressure", "method": {"name": "harmonic modes at Γ, from force constants by perturbation theory in r²SCAN, in cells with 2% less and more volume, with the shape and atoms relaxed", "program": "The DFT code, with our own scripts for the modes and their slopes", "known_error": "In our only test on a metal, Sb, the slope was nearly twice the measured one, while in 14 insulators without moments, half of 62 measured slopes, all under 10 cm⁻¹ per GPa, were met within 0.4."}, "notes": ["A Grüneisen parameter is −d ln ν/d ln V, and a slope is that times the frequency over the bulk modulus, both at zero pressure and 0 K.", "In our tests, two codes' Grüneisen parameters differed by up to 0.15 for lines above 170 cm⁻¹, and mostly by up to 0.4 for those from 90 to 150, and none under 90 was compared. For a line near 90 cm⁻¹ that pressure softens fast, they were −5.9 and −4.4.", "In our tests on 20 non-magnetic metals in r²SCAN, 1.5 times the k-points along each axis changed the highest line's Grüneisen parameter by 3% or less in 18, and by 10 and 14% in the other two.", "The k-points can move a metal's low modes far: in our tests a denser mesh raised one by half in one metal, and made a large imaginary one real in another.", "Wavevectors q are in the reciprocal axes of the conventional cell.", "The values leave out spin–orbit coupling.", "The remaining notes are on the crystal's structure and ground state.", "A measured crystal that otherwise matches it is reported with a distortion to a lower symmetry, which the calculated one lacks."], "caution": "Some of these results are doubtful; see the notes after them.", "structure": {"cell": {"a": 5.495, "c": 7.935}, "sites": [["Pt", "4a", 0, 0, 0.25], ["Pt", "8h", 0.2063, 0.7063, 0], ["Ga", "4b", 0, 0.5, 0.25]], "relaxed_in": "r²SCAN", "starting_structure": "a calculated one from the Materials Project"}, "values": {"highest_mode_slope_cm-1_per_GPa": 1.7, "highest_mode_gruneisen_parameter": 1.7, "least_gruneisen_parameter_of_modes_from_50_cm-1": -0.1, "modes": [{"frequency_cm-1": 51, "symmetry": "Eg", "allowed_in": "Raman", "gruneisen_parameter": 2.6, "slope_cm-1_per_GPa": 0.6, "kinetic_energy_and_motion": "Pt 92%"}, {"frequency_cm-1": 61, "symmetry": "A1g", "allowed_in": "Raman", "gruneisen_parameter": -0.1, "slope_cm-1_per_GPa": 0.0, "kinetic_energy_and_motion": "Pt 100%"}, {"frequency_cm-1": 93, "symmetry": "Eg", "allowed_in": "Raman", "gruneisen_parameter": 2.4, "slope_cm-1_per_GPa": 1.0, "kinetic_energy_and_motion": "Ga 51%, Pt 49%"}, {"frequency_cm-1": 98, "symmetry": "B1g", "allowed_in": "Raman", "gruneisen_parameter": 2.6, "slope_cm-1_per_GPa": 1.1, "kinetic_energy_and_motion": "Pt 100%"}, {"frequency_cm-1": 102, "symmetry": "A2g", "allowed_in": "neither Raman nor infrared", "gruneisen_parameter": 2.8, "slope_cm-1_per_GPa": 1.2, "kinetic_energy_and_motion": "Pt 100%"}, {"frequency_cm-1": 107, "symmetry": "Eu", "allowed_in": "infrared", "gruneisen_parameter": 3.6, "slope_cm-1_per_GPa": 1.7, "kinetic_energy_and_motion": "Pt 79%, Ga 21%"}, {"frequency_cm-1": 119, "symmetry": "B2g", "allowed_in": "Raman", "gruneisen_parameter": 2.4, "slope_cm-1_per_GPa": 1.2, "kinetic_energy_and_motion": "Pt 64%, Ga 36%"}, {"frequency_cm-1": 125, "symmetry": "B1u", "allowed_in": "neither Raman nor infrared", "gruneisen_parameter": 2.1, "slope_cm-1_per_GPa": 1.1, "kinetic_energy_and_motion": "Pt 100%"}, {"frequency_cm-1": 125, "symmetry": "Eu", "allowed_in": "infrared", "gruneisen_parameter": 2.5, "slope_cm-1_per_GPa": 1.3, "kinetic_energy_and_motion": "Pt 52%, Ga 48%"}, {"frequency_cm-1": 148, "symmetry": "A2u", "allowed_in": "infrared", "gruneisen_parameter": 2.5, "slope_cm-1_per_GPa": 1.6, "kinetic_energy_and_motion": "Pt 69%, Ga 31%"}, {"frequency_cm-1": 185, "symmetry": "Eu", "allowed_in": "infrared", "gruneisen_parameter": 2.87, "slope_cm-1_per_GPa": 2.3, "kinetic_energy_and_motion": "Pt 79%, Ga 21%"}, {"frequency_cm-1": 187, "symmetry": "Eg", "allowed_in": "Raman", "gruneisen_parameter": 2.74, "slope_cm-1_per_GPa": 2.2, "kinetic_energy_and_motion": "Pt 58%, Ga 42%"}, {"frequency_cm-1": 200, "symmetry": "A2g", "allowed_in": "neither Raman nor infrared", "gruneisen_parameter": 2.85, "slope_cm-1_per_GPa": 2.5, "kinetic_energy_and_motion": "Pt 100%"}, {"frequency_cm-1": 218, "symmetry": "A2u", "allowed_in": "infrared", "gruneisen_parameter": 1.81, "slope_cm-1_per_GPa": 1.7, "kinetic_energy_and_motion": "Ga 58%, Pt 42%"}, {"frequency_cm-1": 226, "symmetry": "B2g", "allowed_in": "Raman", "gruneisen_parameter": 1.7, "slope_cm-1_per_GPa": 1.7, "kinetic_energy_and_motion": "Ga 64%, Pt 36%"}], "bulk_modulus_GPa": 232, "percent_change_of_axes_for_1_percent_of_volume": {"a": 0.34, "c": 0.32}}, "ground_state": {"method": "r²SCAN", "program": "dft", "energy_above_hull_meV_per_atom": 0, "magnetic_order": "none"}, "notes_on_the_results": {"notes": ["If it's really a metal, free electrons largely hide the infrared lines.", "Its harmonic spectrum, by frozen waves, has a mode of 30i cm⁻¹ at the zone-boundary point q = (0, 0, 1), so the crystal may distort at 0 K, and all of this is for the undistorted structure."]}, "run_times": {"this_property": ["r²SCAN relaxation in a fixed cell, 7 runs (8 atoms, 9×9×9 k-mesh): from 6 s (1 step) to 12 s (3 steps) on 16 vCPUs (AMD EPYC), summing to 51 s.", "r²SCAN DFPT Γ-point phonons with their ground state, 3 runs (8 atoms, 9×9×9 k-mesh): 7.8 to 10 min each on 16 vCPUs (AMD EPYC), summing to 27 min.", "Together these used 7.4 vCPU-hours."]}}